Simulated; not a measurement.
{"formula": "Y3InS6", "space_group": "Pnnm", "property": "orbital make-up of the electronic states", "method": {"name": "r²SCAN, with Löwdin's projections of the states", "program": "our DFT code", "known_error": "In our tests on 61 crystals, our DFT code and VASP agreed within 0.05 eV on a centre and 1 point on a share nine times in ten, but another choice of orbitals often changes a share by 10 to 60% of itself, and typically moves a centre by 0.1 eV, or by 0.3 for an early metal's d and 0.7 for a metal's p."}, "notes": ["Our DFT code projects the states on free atoms' orbitals, made orthogonal by Löwdin's method, and our own script averages over energy, so counts and shares are approximate.", "A shell's centre is the mean energy of the middle 80% of its filled states, over all its element's atoms, and its marks are the means around their 10% and 90% points. Its count includes its share of the bonds, so a formally empty shell has one too.", "Energies are from the valence-band top, and states are counted down to −17 eV. A shell may have gaps between its marks, so its centre is a mean and needn't be a level. Weight in a distant band can pull a mark far out, and the centre too.", "The shares of the highest filled and the lowest empty state are means over any states that are degenerate with them. Those within 0.3 eV can differ, since a flatter band nearby can outweigh that state.", "The rest of the states lies in shells that aren't named, such as most elements' outer s, or in no orbital, as between the atoms. Most metals' empty p shells aren't projected on, so their neighbours' counts and shares take in part of that weight.", "The d shell of Y is wide enough to take in part of the neighbours' states, so its weight in the filled states can be too high.", "These states are calculated without spin–orbit coupling, which would split In 5p.", "The remaining notes are on the crystal's structure and ground state.", "The gap in r²SCAN is typically 20 to 30% too narrow, by our tests."], "values": {"filled_shells": {"Y 4d": {"electrons_per_atom": 1.7, "centre_eV": null, "lower_mark_eV": null, "upper_mark_eV": -1.1}, "In 5s": {"electrons_per_atom": 0.9, "centre_eV": -6.26, "lower_mark_eV": -12.8, "upper_mark_eV": -2.8}, "In 5p": {"electrons_per_atom": 1.6, "centre_eV": null, "lower_mark_eV": null, "upper_mark_eV": -1.6}, "S 3p": {"electrons_per_atom": 4.7, "centre_eV": -2.29, "lower_mark_eV": -4.3, "upper_mark_eV": -0.7}}, "shares_within_0.3_eV_of_the_valence_band_top_percent": {"S 3p": 91, "Y 4d": 4, "In 5p": 1, "the rest": 3}, "shares_within_0.3_eV_of_the_conduction_band_bottom_percent": {"Y 4d": 81, "S 3p": 10, "In 5s": 1, "the rest": 7}, "shares_of_the_highest_filled_state_percent": {"S 3p": 94, "Y 4d": 3, "the rest": 3}, "shares_of_the_lowest_empty_state_percent": {"Y 4d": 83, "S 3p": 8, "In 5s": 1, "the rest": 8}}, "structure": {"cell": {"a": 13.51, "b": 16.473, "c": 3.847}, "sites": [["Y", "4g", 0.2488, 0.1073, 0], ["Y", "4g", 0.3105, 0.8543, 0], ["Y", "4g", 0.4612, 0.2757, 0], ["In", "2a", 0, 0, 0], ["In", "2c", 0, 0.5, 0], ["S", "4g", 0.1116, 0.8824, 0], ["S", "4g", 0.1126, 0.2539, 0], ["S", "4g", 0.1821, 0.713, 0], ["S", "4g", 0.1919, 0.4796, 0], ["S", "4g", 0.404, 0.5861, 0], ["S", "4g", 0.4805, 0.1047, 0]], "relaxed_in": "r²SCAN", "starting_structure": "a calculated one from the Materials Cloud three-dimensional crystals database, as copied in the data set Massive Atomic Diversity"}, "ground_state": {"method": "r²SCAN", "program": "our DFT code", "energy_above_hull_meV_per_atom": 12, "magnetic_order": "none"}, "notes_on_the_results": {"notes": ["Part of Y 4d lies far down, among the s bands, which pull its lower mark down to −11.8 eV, and can pull its centre too, which comes out at −3.55 eV, so neither is given as a value.", "Part of In 5p lies far down, among the s bands, which pull its lower mark down to −12.5 eV, and can pull its centre too, which comes out at −6.33 eV, so neither is given as a value."]}, "run_times": {"this_property": ["Our DFT code, r²SCAN single point with density of states (40 atoms, 63 k-points, 240-point k-mesh for the density of states): 1.7 min on 16 vCPUs (AMD EPYC)."]}}